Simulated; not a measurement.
{"property": "formation energy and charge levels of a defect in a 2D semiconductor or insulator", "host": "monolayer SnO (litharge type)", "formula": "SnO", "defect": "a vacancy on a site of Sn beside a vacancy on a site of O", "symbol": "v_Sn–v_O", "series": ["Atoms on a site of Sn, beside a vacancy on a site of O, in monolayer SnO, with what is put in changing", "Monolayers with a vacancy on the site of a cation beside a vacancy on the site of an anion, with the host changing"], "method": "Plane-wave PAW DFT in our DFT code, on a free-standing monolayer that repeats only in its plane, with no symmetry and no vibrations. r²SCAN+rVV10 made 69 rough relaxations in a cell of 64 sites at one k-point, from different sites, remade bonds, random moves and net spins, and from the lowest neutral shapes among 120 relaxations in a learned potential. The search had no starts from the learned potential PET-MAD. In 3,051 other cases its starts gave a neutral form over 0.1 eV (4% of a typical gap) below the other first starts' in 1.0%, and such a form of another defect in 2.4%. That test covered only neutral states. r²SCAN+rVV10 relaxed the lowest few at each charge in the main cell of 100 sites at Γ, and HSE06, which has no dispersion here, relaxed the lowest few of those, and each charge's shape at the next. r²SCAN+rVV10 also tried HSE06's lowest. rev-vdW-DF2 relaxed only r²SCAN+rVV10's lowest, or failing that HSE06's. Each of these three functionals has its own lattice, which is held. Forces were brought under 0.025 eV/Å. The charges from −2 to +2 were tried. The screened hybrid is a single point on HSE06's structure. It is r²SCAN with a share of exact exchange that follows the sheet's calculated screening, from 21% at short range to 100% at long range. Spin–orbit coupling is only in the values that name it, which are single points with any moment along the normal. Each listed charge's lowest state in the main cell was tested by our DFT code's search for lower electronic states. A charged cell is corrected to a lone defect by our own form of the dielectric-slab correction (after Komsa and others, Phys. Rev. X 4, 031044), with r²SCAN+rVV10's static polarisabilities and the far atoms' potentials.", "lab_check_and_known_error": "This kind missed its lab check for levels, sites and ionisation energies, and passed it for the type of doping. The levels were measured by tunnelling in Mo and W dichalcogenides on substrates, while these sheets are free, and are themselves uncertain by 0.1 to 0.35 eV. With spin–orbit shifts added, HSE06's one-electron levels missed 21 measured depths by 0.30 eV on average (14% of the gap, against a mark of 10%), mostly by being shallower, and ordered 87% of clearly different pairs rightly. Its charge transition levels missed 12 by 0.29 eV (15%), the screened hybrid's by 0.27 (14%), and both ordered only 55% rightly. HSE06 had the measured type of doping in 24 of 26 cases, and the site, shape or spin in 10 of 14, some of them measured on thicker crystals, and two hosts' ionisation energies missed by 3% on average. Before doubtful measurements were set aside those were 25 of 29, 10 of 15 and, for three hosts, 6%. No formation energy was checked against a measurement. In r²SCAN+rVV10, and mostly in Mo and W dichalcogenides, a cell about twice as large moved formation energies and levels by 0.02 eV on average (under 1% of the mean energy or gap), though a shallow carrier's can move by 0.2. In that functional VASP repeated 49 formation energies to 0.02 eV on average (0.7% of their mean size), and 99 levels to under 0.01 eV (0.3% of the gap). In 59 cases from across this kind, a search with three times the starts found an HSE06 state that was over 0.1 eV lower (4% of a typical gap) at 10 of 195 charges, by up to 0.85 eV, though at none in a Mo or W dichalcogenide.", "definitions": "A defect counts as named while its guests stay near their sites and no other atom leaves its own by most of a bond. Other defects of the same atoms, such as swaps, weren't searched in full. Charge transition levels are thermodynamic, between the lowest shapes and spins found at each charge, and include the weakly screened energy of charging a sheet in vacuum. Of the band gaps, only the screened hybrid's and G₀W₀'s have that energy too, so a level just beyond another method's edge (a negative depth) can be inside a free sheet's gap. The screened hybrid's depths can be a few tenths of an eV too large, as its gap is mostly wider than G₀W₀'s and lacks spin–orbit coupling. A substrate or a dielectric would narrow the gap, and make donors and acceptors shallower. A carrier spreads over the cell if its mean weight on the outer half of the atoms is over 60% of that on all. A charge that is only such a carrier isn't counted, and a method that doesn't hold a charge has no value for its levels. A defect that is positive at mid-gap acts as a donor, and one that is negative as an acceptor, while a neutral one may still be a deep trap. There two charges are given where a level lies within 0.1 eV, and a neutral defect's spread carrier counts as given up. The screening length is 2π times the in-plane polarisability. One-electron levels are Kohn–Sham eigenvalues above that method's valence band, aligned by the far atoms with no charge correction. They're among the ten bands on either side of the last filled one, less those that spread over the cell. Without spin or spin–orbit coupling each holds two electrons. HSE06's solid reservoirs have r²SCAN+rVV10's cells, which are scaled to its own minimum unless they hold layers, chains or molecules. In a limit that is rich in one of the host's elements, the monolayer sets the other's, and no further compound is considered. A method in which the monolayer is unstable against its elements has no such limits. Heights count from the bent sheet, and nearest atoms are in Å from the defect's middle, with z along the normal. Moments are Hirshfeld's. A small v is a vacancy.", "notes": ["The defects' structures include a slight distortion of the whole sheet.", "v_Sn–v_O(+2) is counted, in r²SCAN+rVV10 and the runs that start from it, with another shape. There: One O lies 0.79 Å along the normal and 0.68 Å sideways from a site of O, with 3 Sn at 1.97, 2.18 and 2.26 Å. From it, that site's other neighbours are 4 O at 2.61, 2.70, 2.94 and 3.00 Å and 1 Sn at 3.55 Å. A site of Sn is empty, and around it O–O is 3.09 and 3.20 Å, against 2.66 Å in the perfect sheet. A site of O is empty, and around it O–Sn is 2.08 (×2), 2.10, 2.12 (×2) and 2.14 Å, against 2.21 Å in the perfect sheet. Of the host's atoms, these have drawn together: Sn–Sn from 3.55 to 3.12 Å. Of the host's atoms, these have drawn apart: O–Sn from 2.21 to 2.67 Å. The sheet bends by 0.4 Å across the cell.", "v_Sn–v_O(+2) fits the model of its charge poorly, so its correction is less sure.", "v_Sn–v_O(-2) fits the model of its charge poorly, so its correction is less sure.", "The charge -3 wasn't tried, and may be stable too.", "In the screened hybrid the charge +2 isn't listed as stable, since it's the lowest only at Fermi levels where the perfect sheet itself traps carriers, or within 0.05 eV of those.", "In HSE06 the charge -1 is stable over less than 0.15 eV, which is within the method's error."], "host_values": {"lattice_constants_Å": {"HSE06": [3.778], "r²SCAN+rVV10": [3.755], "rev-vdW-DF2": [3.815]}, "bonds_in_HSE06_Å": {"Sn–O": [2.22]}, "band_gap_eV": {"HSE06": 3.99, "screened hybrid": 5.62, "r²SCAN+rVV10": 3.42, "rev-vdW-DF2": 3.05, "r²SCAN+rVV10 with spin–orbit coupling": 3.41, "G₀W₀ from r²SCAN, on HSE06's structure": 5.5}, "valence_band_from_the_vacuum_eV": {"HSE06": -6.1, "screened hybrid": -7.05, "r²SCAN+rVV10": -5.85, "rev-vdW-DF2": -5.58, "r²SCAN+rVV10 with spin–orbit coupling": -5.86}, "static_screening_length_in_r²SCAN+rVV10_Å": 35.6, "carriers_trapped_by_the_perfect_sheet": {"about": "In the same cells and methods, the sheet with no defect was searched for a pair of holes or of electrons that traps itself, from joined atoms and broken bonds, and in HSE06 for a single carrier, from a few distortions. A positive depth means that they are lower trapped than in the band, and a negative one that the state is metastable. No barrier to trapping was calculated, and none of this was checked against a measurement.", "states": [{"carriers": "an electron", "structure_in_HSE06": "Of the host's atoms, these have drawn apart: O–Sn from 2.22 to 3.40 Å (×2). The sheet bends by 0.2 Å across the cell. The largest moment is 0.62 μB, on Sn.", "transition": "(0/-1)", "below_the_conduction_band_eV": {"HSE06": 0.28, "screened hybrid": 0.99}}, {"carriers": "two electrons", "structure_in_HSE06": "Of the host's atoms, these have drawn together: Sn–Sn from 3.78 to 2.96 Å. Of the host's atoms, these have drawn apart: O–Sn from 2.22 to 3.37 Å (×2) and O–Sn from 2.22 to 3.41 Å (×2). The sheet bends by 0.2 Å across the cell.", "transition": "(0/-2)", "below_the_conduction_band_eV": {"HSE06": 0.14, "screened hybrid": 0.84, "r²SCAN+rVV10": -0.21}}, {"carriers": "a hole", "structure_in_HSE06": "No bond is made or broken. The largest moment is 0.52 μB, on Sn.", "transition": "(+1/0)", "above_the_valence_band_eV": {"HSE06": 0.01, "screened hybrid": 0.78}}, {"carriers": "two holes", "structure_in_HSE06": "One O lies 0.25 Å from the sheet's middle plane, with 1 O at 1.45 Å and 2 Sn at 2.18 and 2.20 Å. A site of O is empty, and around it Sn–Sn is 3.74, 3.85, 3.89, 4.02, 4.16 and 4.33 Å, against 3.54 and 3.78 Å in the perfect sheet. Of the host's atoms, these have drawn apart: O–Sn from 2.22 to 2.68 Å and O–Sn from 2.22 to 2.90 Å. The sheet bends by 0.3 Å across the cell.", "transition": "(+2/0)", "above_the_valence_band_eV": {"HSE06": -1.02, "screened hybrid": -0.39, "r²SCAN+rVV10": -1.55}}]}, "formation_energy_eV_per_formula_unit": {"HSE06": -2.35, "r²SCAN+rVV10": -2.63, "rev-vdW-DF2": -2.62}}, "formation_energy_when_neutral_eV": {"from α-Sn and O₂ gas": {"HSE06": 3.24, "r²SCAN+rVV10": 3.99, "rev-vdW-DF2": 3.75}, "Sn-rich": {"HSE06": 0.89, "r²SCAN+rVV10": 1.36, "rev-vdW-DF2": 1.12}, "O-rich": {"HSE06": 0.89, "r²SCAN+rVV10": 1.36, "rev-vdW-DF2": 1.12}}, "energy_to_part_it_into_its_two_neutral_defects_eV": {"HSE06": 3.29, "r²SCAN+rVV10": 3.47, "rev-vdW-DF2": 3.45}, "charge_with_the_Fermi_level_at_mid_gap": {"HSE06": "0", "screened hybrid": "0", "r²SCAN+rVV10": "0", "rev-vdW-DF2": "0"}, "charges_stable_within_the_gap": {"HSE06": [1, 0, -1, -2], "screened hybrid": [1, 0, -1, -2]}, "charge_transition_levels": [{"transition": "(+2/+1)", "from_the_vacuum_eV": {"HSE06": -6.28, "screened hybrid": -6.66, "r²SCAN+rVV10": -6.59, "rev-vdW-DF2": -6.34, "r²SCAN+rVV10 with spin–orbit coupling": -6.6}, "above_the_valence_band_eV": {"HSE06": -0.18, "screened hybrid": 0.4, "r²SCAN+rVV10": -0.74, "rev-vdW-DF2": -0.76, "r²SCAN+rVV10 with spin–orbit coupling": -0.74}, "below_the_conduction_band_eV": {"HSE06": 4.17, "screened hybrid": 5.22, "r²SCAN+rVV10": 4.16, "rev-vdW-DF2": 3.81, "r²SCAN+rVV10 with spin–orbit coupling": 4.15}, "notes_on_the_results": {"caution": ["In HSE06 and the screened hybrid the perfect sheet's own level for trapped holes is deeper than this one or within 0.2 eV of it, so in this step the defect holds them little better, if at all. At the charge +2, r²SCAN+rVV10 has another shape or spin than HSE06, and rev-vdW-DF2 starts from that."]}}, {"transition": "(+1/0)", "from_the_vacuum_eV": {"HSE06": -5.8, "screened hybrid": -5.92, "r²SCAN+rVV10": -5.84, "rev-vdW-DF2": -5.72, "r²SCAN+rVV10 with spin–orbit coupling": -5.85}, "above_the_valence_band_eV": {"HSE06": 0.3, "screened hybrid": 1.13, "r²SCAN+rVV10": 0.02, "rev-vdW-DF2": -0.13, "r²SCAN+rVV10 with spin–orbit coupling": 0.01}, "below_the_conduction_band_eV": {"HSE06": 3.7, "screened hybrid": 4.49, "r²SCAN+rVV10": 3.4, "rev-vdW-DF2": 3.18, "r²SCAN+rVV10 with spin–orbit coupling": 3.39}}, {"transition": "(0/-1)", "from_the_vacuum_eV": {"HSE06": -2.88, "screened hybrid": -3.14, "r²SCAN+rVV10": -3.07, "rev-vdW-DF2": -2.9, "r²SCAN+rVV10 with spin–orbit coupling": -3.09}, "above_the_valence_band_eV": {"HSE06": 3.22, "screened hybrid": 3.92, "r²SCAN+rVV10": 2.78, "rev-vdW-DF2": 2.68, "r²SCAN+rVV10 with spin–orbit coupling": 2.77}, "below_the_conduction_band_eV": {"HSE06": 0.77, "screened hybrid": 1.7, "r²SCAN+rVV10": 0.64, "rev-vdW-DF2": 0.37, "r²SCAN+rVV10 with spin–orbit coupling": 0.64}}, {"transition": "(-1/-2)", "from_the_vacuum_eV": {"HSE06": -2.82, "screened hybrid": -2.86, "r²SCAN+rVV10": -2.9, "rev-vdW-DF2": -2.82, "r²SCAN+rVV10 with spin–orbit coupling": -2.92}, "above_the_valence_band_eV": {"HSE06": 3.28, "screened hybrid": 4.19, "r²SCAN+rVV10": 2.95, "rev-vdW-DF2": 2.76, "r²SCAN+rVV10 with spin–orbit coupling": 2.94}, "below_the_conduction_band_eV": {"HSE06": 0.71, "screened hybrid": 1.43, "r²SCAN+rVV10": 0.47, "rev-vdW-DF2": 0.29, "r²SCAN+rVV10 with spin–orbit coupling": 0.47}}], "agreement_of_the_methods": "HSE06, r²SCAN+rVV10 and rev-vdW-DF2 agree on the sign of the formation energy from the elements, and span 0.75 eV, or 19% of the largest. HSE06, screened hybrid, r²SCAN+rVV10 and rev-vdW-DF2 agree on its charge at mid-gap. From the vacuum, the 4 functionals' (+2/+1) levels span 0.38 eV, or 10% of HSE06's gap. From the vacuum, the 4 functionals' (+1/0) levels span 0.20 eV, or 5% of HSE06's gap. From the vacuum, the 4 functionals' (0/-1) levels span 0.26 eV, or 7% of HSE06's gap. From the vacuum, the 4 functionals' (-1/-2) levels span 0.08 eV, or 2% of HSE06's gap.", "states": [{"charge": 2, "method": "HSE06", "net_spin_μB": 0, "structure": "One Sn lies 1.14 Å inwards and 0.35 Å sideways from a site of Sn, with 4 O at 1.94 (×2) and 1.96 (×2) Å and 2 Sn at 3.11 and 3.24 Å. One O lies 0.58 Å along the normal and 0.72 Å sideways from a site of O, with 3 Sn at 1.97, 2.17 and 2.27 Å. From it, that site's other neighbours are 1 Sn at 3.61 Å. One O lies 1.02 Å along the normal and 0.77 Å sideways from a site of O, with 2 Sn at 1.95 and 2.10 Å. From it, that site's other neighbours are 2 Sn at 2.55 and 3.17 Å. A site of Sn is empty, and around it O–O is 3.13 and 3.22 Å, against 2.67 Å in the perfect sheet. A site of O is empty, and around it Sn–Sn is 3.78 and 3.91 (×2) Å, against 3.54 and 3.78 Å in the perfect sheet. Of the host's atoms, these have drawn apart: O–Sn from 2.22 to 2.67 Å and O–Sn from 2.22 to 2.88 Å. The sheet bends by 0.4 Å across the cell.", "Bader_charges_e": ["Sn +2.38", "O -1.31", "O -1.33"], "one_electron_levels_in_the_gap_eV": {"HSE06": ["2.87: empty, 55% on Sn, 45% on O", "3.41: empty, 70% on Sn, 30% on O", "3.65: empty, 71% on Sn, 29% on O", "3.77: empty, 69% on Sn, 31% on O"], "r²SCAN+rVV10 with spin–orbit coupling": ["1.99 (×2): empty", "2.67 (×2): empty", "2.97 (×2): empty", "3.21 (×2): empty", "3.40 (×2): empty"]}, "charge_correction_eV": 2.91, "nearest_atoms": ["Sn -0.19 -0.17 0.14", "O -2.04 0.20 -0.44", "O -0.59 -1.73 1.24", "O -0.09 1.72 0.65", "Sn -0.38 -4.10 -0.85", "O 1.57 -0.89 -0.25", "Sn -2.42 -2.52 1.89", "O 3.27 4.54 0.37", "Sn -0.25 3.08 -0.96", "Sn -2.54 1.61 1.12", "O 0.05 4.77 0.22", "O 1.30 -3.99 0.38", "Sn -4.06 -0.51 -1.17", "Sn 3.64 3.15 -1.17", "O -3.86 -2.08 0.34", "Sn 1.68 5.14 1.56", "Sn 1.88 -2.28 1.45", "O -2.06 -4.13 0.54", "O 3.82 1.28 -0.22", "O -4.32 1.48 -0.14", "O -2.24 3.29 -0.18"], "next_states_found": [{"higher_by_eV": {"HSE06": 0.36}, "net_spin_μB": 2, "structure": "A site of Sn is empty, and around it O–O is 3.00 Å, against 2.67 Å in the perfect sheet. A site of O is empty, and around it Sn–Sn is 3.88 (×2) and 4.05 Å, against 3.54 and 3.78 Å in the perfect sheet. The two sites are 2.21 Å apart. The sheet bends by 0.2 Å across the cell."}]}, {"charge": 1, "method": "HSE06", "net_spin_μB": 1, "structure": "A site of Sn is empty, and around it O–O is 3.02 Å, against 2.67 Å in the perfect sheet. A site of O is empty, and around it Sn–Sn is 3.88, 3.91 and 4.04 Å, against 3.54 and 3.78 Å in the perfect sheet. The two sites are 2.21 Å apart. The sheet bends by 0.2 Å across the cell.", "largest_moments_μB": ["Sn 0.54", "O 0.10", "O 0.09", "O 0.09", "O 0.07"], "one_electron_levels_in_the_gap_eV": {"HSE06": ["0.08: up, filled, 60% on Sn, 40% on O", "3.39: up, empty, 72% on Sn, 28% on O", "3.82: up, empty, 70% on Sn, 30% on O", "3.93: up, empty, 70% on Sn, 30% on O", "0.08: down, filled, 60% on Sn, 40% on O", "1.48: down, empty, 63% on Sn, 37% on O", "3.41: down, empty, 72% on Sn, 28% on O", "3.82: down, empty, 70% on Sn, 30% on O", "3.94: down, empty, 70% on Sn, 30% on O"], "r²SCAN+rVV10 with spin–orbit coupling": ["0.10 (×2): filled", "0.82: empty", "2.74 (×2): empty", "3.20 (×2): empty", "3.34 (×2): empty"]}, "charge_correction_eV": 0.76, "nearest_atoms": ["O 1.57 2.27 0.21", "O -1.62 2.28 0.20", "Sn -0.01 2.73 1.48", "Sn -2.02 0.82 -1.23", "Sn 2.01 0.81 -1.25", "O -2.11 -0.94 -0.06", "O 2.20 -1.00 -0.20", "O 0.00 -3.07 -0.41", "Sn -1.97 -2.80 -0.85"]}, {"charge": 0, "method": "HSE06", "net_spin_μB": 0, "structure": "A site of Sn is empty, and around it O–O is 3.05 Å, against 2.67 Å in the perfect sheet. A site of O is empty, and around it Sn–Sn is 3.91 (×2) and 4.08 Å, against 3.54 and 3.78 Å in the perfect sheet. The two sites are 2.21 Å apart. Of the host's atoms, these have drawn apart: O–Sn from 2.22 to 2.69 Å and O–Sn from 2.22 to 2.70 Å. The sheet bends by 0.2 Å across the cell.", "one_electron_levels_in_the_gap_eV": {"HSE06": ["0.17: filled, 59% on Sn, 41% on O", "3.51: empty, 72% on Sn, 28% on O", "3.82: empty, 70% on Sn, 30% on O"], "r²SCAN+rVV10 with spin–orbit coupling": ["0.11 (×2): filled", "0.24 (×2): filled", "2.84 (×2): empty", "3.19 (×2): empty", "3.37 (×2): empty"]}, "nearest_atoms": ["O -1.59 2.27 0.17", "O 1.60 2.27 0.17", "Sn 0.00 2.70 1.45", "Sn -2.04 0.78 -1.28", "Sn 2.04 0.78 -1.28", "O -2.22 -1.00 -0.21", "O 2.23 -1.00 -0.22", "O 0.01 -3.05 -0.61", "Sn 0.01 -4.37 1.03"]}, {"charge": -1, "method": "HSE06", "net_spin_μB": 1, "structure": "A site of Sn is empty, and around it O–O is 2.97 and 3.05 Å, against 2.67 Å in the perfect sheet. A site of O is empty, and around it Sn–Sn is 3.28, 3.76 and 3.79 Å, against 3.54 and 3.78 Å in the perfect sheet. The two sites are 2.21 Å apart. The sheet bends by 0.2 Å across the cell.", "largest_moments_μB": ["Sn 0.50", "Sn 0.25"], "one_electron_levels_in_the_gap_eV": {"HSE06": ["0.11: up, filled, 60% on Sn, 39% on O", "0.19: up, filled, 60% on Sn, 40% on O", "1.67: up, filled, 78% on Sn, 22% on O", "3.60: up, empty, 74% on Sn, 26% on O", "0.12: down, filled, 60% on Sn, 40% on O", "0.20: down, filled, 60% on Sn, 40% on O", "3.10: down, empty, 78% on Sn, 22% on O", "3.73: down, empty, 73% on Sn, 27% on O"], "r²SCAN+rVV10 with spin–orbit coupling": ["0.08: filled", "0.16 (×2): filled", "0.26 (×2): filled", "1.50: filled", "2.57: empty", "3.03: empty", "3.17: empty"]}, "charge_correction_eV": 0.7, "nearest_atoms": ["Sn 1.82 0.63 -0.79", "Sn 0.15 2.67 1.16", "O -1.55 2.43 -0.12", "Sn -1.88 0.77 -1.42", "O -2.00 -0.98 -0.28", "O 2.26 -1.27 0.02", "O 0.07 -3.20 -0.53", "O 1.97 3.05 0.04"], "next_states_found": [{"higher_by_eV": {"HSE06": 0.04}, "net_spin_μB": 1, "structure": "A site of Sn is empty, and around it O–O is 3.02 Å, against 2.67 Å in the perfect sheet. A site of O is empty, and around it Sn–Sn is 3.53 and 3.79 (×2) Å, against 3.54 and 3.78 Å in the perfect sheet. The two sites are 2.21 Å apart. The sheet bends by 0.3 Å across the cell."}, {"higher_by_eV": {"HSE06": 0.24}, "net_spin_μB": 1, "structure": "One O lies 0.77 Å along the normal and 0.81 Å sideways from a site of O, with 3 Sn at 2.07 and 2.09 (×2) Å. From it, that site's other neighbours are 1 Sn at 3.60 Å. A site of Sn is empty, and around it O–O is 3.05 Å, against 2.67 Å in the perfect sheet. A site of O is empty, and around it Sn–Sn is 3.39 (×2) and 3.64 Å, against 3.54 and 3.78 Å in the perfect sheet. Of the host's atoms, these have drawn apart: O–Sn from 2.22 to 3.13 Å and O–Sn from 2.22 to 3.14 Å. The sheet bends by 0.2 Å across the cell."}]}, {"charge": -2, "method": "HSE06", "net_spin_μB": 0, "structure": "One O lies 0.74 Å along the normal and 0.79 Å sideways from a site of O, with 3 Sn at 2.06 and 2.10 (×2) Å. From it, that site's other neighbours are 1 Sn at 3.59 Å. A site of Sn is empty, and around it O–O is 3.03 Å, against 2.67 Å in the perfect sheet. A site of O is empty, and around it Sn–Sn is 3.26 (×2) and 3.36 Å, against 3.54 and 3.78 Å in the perfect sheet. Of the host's atoms, these have drawn apart: O–Sn from 2.22 to 2.84 Å and O–Sn from 2.22 to 2.85 Å. The sheet bends by 0.2 Å across the cell.", "Bader_charges_e": ["O -1.34"], "one_electron_levels_in_the_gap_eV": {"HSE06": ["0.05: filled, 60% on Sn, 40% on O", "0.09: filled, 60% on Sn, 40% on O", "0.12: filled, 61% on Sn, 39% on O", "0.18: filled, 60% on Sn, 40% on O", "1.56: filled, 83% on Sn, 17% on O", "3.64: empty, 74% on Sn, 26% on O", "3.81: empty, 71% on Sn, 29% on O", "3.86: empty, 74% on Sn, 26% on O"], "r²SCAN+rVV10 with spin–orbit coupling": ["0.06 (×2): filled", "0.12 (×2): filled", "0.18 (×2): filled", "0.23 (×2): filled", "1.37 (×2): filled", "3.16 (×2): empty", "3.28 (×2): empty", "3.36 (×2): empty"]}, "charge_correction_eV": 2.84, "nearest_atoms": ["O 0.00 2.95 -0.81", "Sn 0.00 -0.09 1.10", "Sn 0.00 4.08 0.92", "Sn 1.96 2.35 -1.27", "Sn -1.96 2.35 -1.27", "Sn -1.68 -1.56 -1.27", "Sn 1.68 -1.56 -1.28", "O -1.68 0.87 0.21", "O 1.68 0.87 0.21", "O 2.14 4.20 0.01", "O 0.00 -5.72 -0.20", "O -2.14 4.20 0.01", "O -2.01 -3.49 -0.59", "O 2.02 -3.50 -0.59", "O 0.00 5.97 -0.16", "Sn -3.34 -3.45 1.03", "Sn 3.35 -3.45 1.03", "O -3.42 -1.32 -0.04"]}], "lowest_neutral_shapes_of_the_search": [{"method": "r²SCAN+rVV10, roughly, in the small cell", "above_the_lowest_eV": 0.0, "net_spin_μB": 0, "structure": "A site of Sn is empty, and around it O–O is 3.00 Å, against 2.66 Å in the perfect sheet. A site of O is empty, and around it O–Sn is 2.09 (×4) and 2.12 (×2) Å, against 2.21 Å in the perfect sheet. The two sites are 2.21 Å apart. The sheet bends by 0.2 Å across the cell."}, {"method": "r²SCAN+rVV10, roughly, in the small cell", "above_the_lowest_eV": 1.56, "net_spin_μB": 0, "structure": "One Sn lies 1.51 Å inwards and 0.56 Å sideways from a site of Sn, with 3 O at 2.02 (×2) and 2.04 Å and 3 Sn at 3.09 (×2) and 3.13 Å. One O lies 1.13 Å along the normal and 0.67 Å sideways from a site of O, with 3 Sn at 2.04 (×2) and 2.31 Å. From it, that site's other neighbours are 2 O at 3.05 and 3.17 Å and 1 Sn at 3.66 Å. One O lies 0.51 Å along the normal and 0.70 Å sideways from a site of O, with 3 Sn at 2.03, 2.16 and 2.18 Å. From it, that site's other neighbours are 2 O at 2.57 and 3.00 Å and 1 Sn at 3.76 Å. One O lies 0.79 Å along the normal and 0.56 Å sideways from a site of O, with 3 Sn at 2.08 (×2) and 2.10 Å. From it, that site's other neighbours are 4 O at 2.60, 2.62, 2.85 and 2.87 Å and 1 Sn at 3.45 Å. One O lies 0.40 Å along the normal and 0.85 Å sideways from a site of O, with 3 Sn at 2.02, 2.13 and 2.24 Å. From it, that site's other neighbours are 2 O at 2.58 and 3.09 Å and 1 Sn at 3.75 Å. A site of Sn is empty, and around it O–O is 3.02 and 3.08 Å, against 2.66 Å in the perfect sheet. A site of O is empty, and around it O–Sn is 2.05 and 2.08 Å, against 2.21 Å in the perfect sheet. Of the host's atoms, these have drawn apart: O–Sn from 2.21 to 2.83 Å. The sheet bends by 0.2 Å across the cell."}], "run_times": ["r²SCAN+rVV10 single point in our DFT code (64 atoms): 26 s on 4 vCPUs (AMD EPYC).", "r²SCAN+rVV10 rough relaxations of the search, up to eight in turn, in our DFT code, 14 runs (62 atoms): 121 to 1,679 s each on 4 vCPUs (AMD EPYC 9755).", "relaxations with a learned potential, and not DFT (62 atoms): 15 s on one shared H100.", "r²SCAN+rVV10 single point in our DFT code, 7 runs (98 to 100 atoms): 32 to 169 s each on 16 vCPUs (AMD EPYC, AMD EPYC 9755).", "r²SCAN+rVV10 relaxation in our DFT code, 10 runs (98 atoms): 123 to 308 s each on 16 vCPUs (AMD EPYC 9755).", "HSE06 single point in our DFT code (100 atoms): 16 s on one H200.", "HSE06 relaxation in our DFT code, 16 runs (98 atoms): 12 to 25 s each on one H100.", "HSE06 search for a lower electronic state in our DFT code, 5 runs (98 atoms): 29 to 43 s each on one H100.", "r²SCAN+rVV10 search for a lower electronic state in our DFT code, 5 runs (98 atoms): 256 to 402 s each on 16 vCPUs (AMD EPYC 9755).", "screened hybrid single point in our DFT code (100 atoms): 31 s on one H200.", "screened hybrid single point with a search for a lower electronic state in our DFT code, 5 runs (98 atoms): 36 to 92 s each on one H100.", "rev-vdW-DF2 single point in our DFT code (100 atoms): 28 s on 16 vCPUs (AMD EPYC).", "rev-vdW-DF2 relaxation with a search for a lower electronic state in our DFT code, 5 runs (98 atoms): 135 to 679 s each on 16 vCPUs (AMD EPYC 9755).", "r²SCAN+rVV10 spin–orbit single point in our DFT code (100 atoms): 14 s on one H100.", "r²SCAN+rVV10 spin–orbit single point with a search for a lower electronic state in our DFT code, 5 runs (98 atoms): 13 to 29 s each on one H100."]}